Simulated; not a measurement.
{"formula": "PdSnTe", "space_group": "Pbca", "property": "plasma frequency and Fermi velocity", "method": {"name": "r²SCAN", "program": "The DFT code and BoltzTraP2 26.3.1", "known_error": "In our tests on 28 metals, its plasma frequencies missed the measured ones by 13% in the median and were mostly too high, most of all in the magnets Fe and FeSn, at 1.7 and 2.6 times the measured."}, "notes": ["BoltzTraP2 interpolated the bands from 3172 irreducible k-points. The sums over the Fermi surface are at 300 K, without spin–orbit coupling. The plasma frequency is Drude's, unscreened. All electrons are taken to have one mean free path λ, which isn't calculated. Correlations that make electrons heavier are left out."], "values": {"plasma_frequency_eV": 1.36, "rms_fermi_velocity_1e5_m_per_s": 3.02, "resistivity_times_mean_free_path_1e-16_ohm_m2": 97.3, "lowest_plasma_frequency_eV": 1.31, "highest_plasma_frequency_eV": 1.42, "resistivity_times_mean_free_path_along_best_axis_1e-16_ohm_m2": 78.4, "resistivity_times_mean_free_path_along_worst_axis_1e-16_ohm_m2": 128}, "structure": {"cell": {"a": 6.615, "b": 6.662, "c": 13.059}, "sites": [["Pd", "8c", 0.0041, 0.179, 0.1272], ["Sn", "8c", 0.1403, 0.6796, 0.564], ["Te", "8c", 0.1261, 0.0558, 0.3225]], "relaxed_in": "r²SCAN", "starting_structure": "a calculated one from the Alexandria database"}, "ground_state": {"method": "r²SCAN", "program": "dft", "energy_above_hull_meV_per_atom": 0, "magnetic_order": "none"}, "notes_on_the_results": {"notes": ["The plasma frequency is 1.42 eV along c, 1.34 along a and 1.31 along b, with a root mean square of 1.36. On their own k-mesh, these sums have 0.19 states per eV and atom at the Fermi level.", "The resistivity times λ is 78.4 × 10⁻¹⁶ Ω m² along c, 97.7 along a and 128 along b, with a harmonic mean of 97.3.", "The remaining notes are on the crystal's structure and ground state.", "An estimate puts this formula's other structure higher. It rests on a stored DFT result in the DFT code's r²SCAN+rVV10, shifted by a fit to the scale of the DFT code's r²SCAN. Only the shift depends on a structure that a learned potential relaxed."]}, "run_times": {"this_property": ["r²SCAN single point with band energies, 16 runs (24 atoms, 72 k-points): from 36 s (bands at 36 k-points) to 6.7 min (bands at 580 k-points) on 16 vCPUs, summing to 40 min.", "BoltzTraP2, band interpolation and Boltzmann transport, 5 runs (24 atoms): from 2 s (8 bands, 36 irreducible k-points) to 7 s (8 bands, 1,160 irreducible k-points) on 4 vCPUs (Intel Xeon), summing to 17 s.", "BoltzTraP2, band interpolation and Boltzmann transport (24 atoms, 8 bands, 3,172 irreducible k-points): 32 s on 32 vCPUs (Intel Xeon).", "Together these used 11 vCPU-hours."]}}